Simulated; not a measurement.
{"formula": "InS", "space_group": "R-3m", "property": "electric field gradients and quadrupole couplings", "method": {"name": "r²SCAN", "program": "dft", "known_error": "In our tests on 74 crystals, 83 quadrupole couplings of various elements lay typically 10% from the measured ones, and within 25% four times in five, though small ones can be far off."}, "notes": ["The gradients are for atoms at rest. Vzz is the tensor's principal value of largest size. A coupling is the size of eQVzz/h, for the isotope's tabulated quadrupole moment Q (Stone, IAEA, INDC(NDS)-0833, 2021). A site's number counts its element's sites in the structure's order.", "Spin–orbit coupling is left out, which can move the gradients at and beside In. In our tests it moved some heavy elements' by next to nothing, and Bi's in Bi₂Se₃ by over half."], "caution": "The crystal's structure or ground state is in some doubt; see the notes after the results.", "values": {"sites": {"In1": {"Vzz_1e21_V_per_m2": -3.51, "asymmetry": 0.0, "Vzz_axis": "along c", "isotope": "115In", "quadrupole_coupling_size_MHz": 65.6, "highest_NQR_line_MHz": 10.9}, "In2": {"Vzz_1e21_V_per_m2": 1.91, "asymmetry": 0.0, "Vzz_axis": "along c", "isotope": "115In", "quadrupole_coupling_size_MHz": 35.6, "highest_NQR_line_MHz": 5.94}, "S": {"Vzz_1e21_V_per_m2": -0.54, "asymmetry": 0.0, "isotope": "33S", "quadrupole_coupling_size_MHz": 0.911, "highest_NQR_line_MHz": 0.455}}}, "structure": {"cell": {"a": 3.853, "c": 22.187}, "sites": [["In", "3a", 0, 0, 0], ["In", "3b", 0, 0, 0.5], ["S", "6c", 0, 0, 0.2322]], "relaxed_in": "r²SCAN", "starting_structure": "a calculated one from the Alexandria database"}, "ground_state": {"method": "r²SCAN", "program": "dft", "energy_above_hull_meV_per_atom": 107, "magnetic_order": "none"}, "notes_on_the_results": {"notes": ["By Löwdin's projections, In1's p orbital along the axis of Vzz holds 0.35 electrons, and the two across it 0.31 each on average; In2's p orbital along the axis of Vzz holds 0.51 electrons, and the two across it 0.51 each on average. These counts move charge from anions to cations, so they compare only between sites with like neighbours, and to about 0.03 electron. In our tests an imbalance of under 0.2 electron followed the gradient poorly.", "The remaining notes are on the crystal's structure and ground state.", "The crystal lies 107 meV per atom above another structure of this formula, one built by analogy with a form of InSe, in space group P6_3/mmc.", "Another structure of this formula, a measured one (COD 1540925) in space group Pnnm, lies 102 meV per atom below the crystal.", "In r²SCAN, a gap as narrow as this crystal's is often half the real one, or less."]}, "run_times": {"this_property": ["r²SCAN single point with electric field gradients (4 atoms, 400 k-points): 7 s on 4 vCPUs (Intel Xeon).", "r²SCAN single point (4 atoms, 400 k-points): 5 s on 4 vCPUs (Intel Xeon).", "Together these used 48 vCPU-seconds."]}}